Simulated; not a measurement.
{"formula": "Y2MnC2", "space_group": "C2/m", "property": "magnetic moments under pressure", "method": {"name": "r²SCAN, from cells of slightly less and more volume with the shape and atoms relaxed, at 0 K", "program": "dft", "known_error": "In our tests of r²SCAN on three strongly magnetic metals, the net moment's fall with pressure was within 12% of the measured one in two of them, but three times too small in YFe₂, and in 29 crystals whose d ln m/d ln V was 1 or more, another meta-GGA found no magnetic order in half, and typically differed by a factor of two in the rest."}, "notes": ["The remaining notes are on the crystal's structure and ground state.", "r²SCAN can give a metal moments that are too large, or that the real one lacks, and can choose the wrong order."], "caution": "The crystal's structure or ground state is in some doubt; see the notes after the results.", "values": {"log_moment_slope_with_log_volume": 1.32, "hydrostatic_bulk_modulus_GPa": 100}, "structure": {"cell": {"a": 11, "b": 5.083, "c": 6.734, "beta": 119.59}, "sites": [["Y", "4i", 0.0323, 0, 0.2712], ["Y", "4i", 0.3211, 0, 0.8905], ["Mn", "4i", 0.3683, 0, 0.3722], ["C", "4i", 0.1855, 0, 0.1117], ["C", "4i", 0.4861, 0, 0.709]], "relaxed_in": "r²SCAN", "starting_structure": "a calculated one from the Alexandria database"}, "ground_state": {"method": "r²SCAN", "program": "dft", "energy_above_hull_meV_per_atom": 30, "magnetic_order": "antiferromagnetic"}, "notes_on_the_results": {"notes": ["With 2% less and more volume (steps of 0.02 in ln V), and the shape and atoms relaxed, in the same magnetic order, the pressure changes by +2.09 and −1.93 GPa, which is a bulk modulus of 100 GPa. Each 1% of volume changes a by 0.33%, b by 0.29% and c by 0.41%, and the angles too.", "The integral of the spin density's size, which is 0.77 μB per atom, changes by −2.71% when squeezed and by +2.57% when stretched, so d ln m/d ln V is 1.32.", "The remaining notes are on the crystal's structure and ground state.", "Another structure of this formula, one built by analogy with a form of Y₂ReC₂, in space group Pnma, lies 6 meV per atom below the crystal."]}, "run_times": {"this_property": ["r²SCAN relaxation in a fixed cell, 7 runs (20 atoms, 280 k-points, spin-polarised): from 40 s (2 steps) to 3.1 min (4 steps) on 16 vCPUs (Intel Xeon), summing to 10 min."]}}